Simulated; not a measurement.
{"series": "CH3C(CH2)NH* → CH3C(CH2)N* + H*, on the clean faces of conductors", "what_changes": "the face", "about": "These values are gathered from the members' own records, and the series may have further members that aren't given here. A pair of members is compared in the methods that have both. The methods disagree on it if two put it in opposite orders, each by more than any stated margin, and it's otherwise too close to tell if one is within that margin. Signs are counted likewise. A percentage is null where the mean size is within the margin. Agreement between methods doesn't show that they're right.", "quantities": [{"quantity": "the reaction's energy, in eV", "methods_and_checks": ["Plane-wave PAW DFT. rev-vdW-DF2 made the structures and vibrations, from starts that learned potentials proposed, and r²SCAN+rVV10, optB88-vdW and RPBE are single points on those structures. optB88-vdW is close kin to rev-vdW-DF2, so their agreement shows little, and RPBE has no dispersion, so it binds large fragments too weakly. A star marks what is adsorbed. Each fragment is alone in its cell on a clean face, where a film that grows is crowded and rough. Energies are electronic, with no zero-point energy unless they say so. Against 9 binding energies of H, O and small molecules on Ru, Rh and Ir, derived from measurements, the mean absolute error was 0.33 eV (29% of the mean size) in rev-vdW-DF2, 0.49 (43%) in r²SCAN+rVV10, 0.33 (29%) in optB88-vdW and 0.29 (25%) in RPBE. In rev-vdW-DF2, all of them were too strong. RPBE's error is mostly that of NH₃ and two alkanes, which it binds too weakly or not at all. In rev-vdW-DF2, 7 differences between them of over 0.2 eV (0.61 on average) were 25% off, and 100% had the right sign. So rev-vdW-DF2 missed our pass mark (0.2 eV and 25%, with differences under 50% off and 85% right in sign). Trends between faces are barely tested. No measured case had a halogen, a precursor or a large ligand, or was on Mo or a compound."], "members": [{"member": "Cu(111)", "rev-vdW-DF2": 0.56, "r²SCAN+rVV10": 0.4, "optB88-vdW": 0.61, "RPBE": 0.72}, {"member": "NiSi(111)", "rev-vdW-DF2": -0.07, "r²SCAN+rVV10": -0.12, "optB88-vdW": -0.12, "RPBE": -0.06}, {"member": "NiSi₂(111)", "rev-vdW-DF2": 0.18, "r²SCAN+rVV10": 0.07, "optB88-vdW": 0.14, "RPBE": 0.31}], "agreement": {"margin": 0.05, "all methods but RPBE": {"on_each_member's_sign": {"agree": 3, "disagree": 0}, "on_each_pair's_order": {"agree": 3, "disagree": 0}}, "all methods": {"on_each_member's_sign": {"agree": 3, "disagree": 0}, "on_each_pair's_order": {"agree": 3, "disagree": 0}}, "r²SCAN+rVV10 against rev-vdW-DF2": {"on_each_member's_sign": {"agree": 3, "disagree": 0}, "on_each_pair's_order": {"agree": 3, "disagree": 0}, "mean_difference": -0.107, "mean_absolute_difference_as_percent_of_the_mean_size": 39.5, "mean_absolute_difference_in_changes_between_members_as_percent_of_their_mean_size": 17.5}, "optB88-vdW against rev-vdW-DF2": {"on_each_member's_sign": {"agree": 3, "disagree": 0}, "on_each_pair's_order": {"agree": 3, "disagree": 0}, "mean_difference": -0.0133, "mean_absolute_difference_as_percent_of_the_mean_size": 17.3, "mean_absolute_difference_in_changes_between_members_as_percent_of_their_mean_size": 15.9}, "RPBE against rev-vdW-DF2": {"on_each_member's_sign": {"agree": 3, "disagree": 0}, "on_each_pair's_order": {"agree": 3, "disagree": 0}, "mean_difference": 0.1, "mean_absolute_difference_as_percent_of_the_mean_size": 37.0, "mean_absolute_difference_in_changes_between_members_as_percent_of_their_mean_size": 23.8}}}, {"quantity": "the barrier, as the rise from the reactants to the highest of them, the top and the products, in eV", "methods_and_checks": ["Plane-wave PAW DFT. rev-vdW-DF2 made the structures and vibrations, from starts that learned potentials proposed, and r²SCAN+rVV10, optB88-vdW and RPBE are single points on those structures. optB88-vdW is close kin to rev-vdW-DF2, so their agreement shows little, and RPBE has no dispersion, so it binds large fragments too weakly. A star marks what is adsorbed. Each fragment is alone in its cell on a clean face, where a film that grows is crowded and rough. Energies are electronic, with no zero-point energy unless they say so. Against 15 barriers of small molecules on Ru, Rh, Ir and NiAl, derived from measurements (three are those of functionals that match molecular beams, one of them RPBE), the mean absolute error was 0.41 eV (46% of the mean size) in rev-vdW-DF2, 0.50 (55%) in r²SCAN+rVV10, 0.35 (39%) in optB88-vdW and 0.16 (18%) in RPBE. On average rev-vdW-DF2 put the 7 from the gas 0.56 eV (77%) too low, the 5 splittings on the surface 0.29 eV (31%) too low and the 3 recombinations 0.28 eV (22%) too high. In rev-vdW-DF2, 29 differences between them of over 0.2 eV (0.87 on average) were 58% off, and 86% had the right sign. So rev-vdW-DF2 missed our pass mark (0.2 eV and 25%, with differences under 50% off and 85% right in sign). RPBE met it. Trends between faces are barely tested. No measured case had a halogen, a precursor or a large ligand, or was on Mo or a silicide."], "members": [{"member": "Cu(111)", "rev-vdW-DF2": 1.65, "r²SCAN+rVV10": 1.62, "optB88-vdW": 1.72, "RPBE": 1.81}, {"member": "NiSi(111)", "rev-vdW-DF2": 1.42, "r²SCAN+rVV10": 1.52, "optB88-vdW": 1.47, "RPBE": 1.46}, {"member": "NiSi₂(111)", "rev-vdW-DF2": 1.26, "r²SCAN+rVV10": 1.3, "optB88-vdW": 1.27, "RPBE": 1.45}], "agreement": {"margin": 0.05, "all methods but RPBE": {"on_each_member's_sign": {"agree": 3, "disagree": 0}, "on_each_pair's_order": {"agree": 3, "disagree": 0}}, "all methods": {"on_each_member's_sign": {"agree": 3, "disagree": 0}, "on_each_pair's_order": {"agree": 2, "disagree": 0, "too_close_to_tell": 1}}, "r²SCAN+rVV10 against rev-vdW-DF2": {"on_each_member's_sign": {"agree": 3, "disagree": 0}, "on_each_pair's_order": {"agree": 3, "disagree": 0}, "mean_difference": 0.0367, "mean_absolute_difference_as_percent_of_the_mean_size": 3.9, "mean_absolute_difference_in_changes_between_members_as_percent_of_their_mean_size": 33.3}, "optB88-vdW against rev-vdW-DF2": {"on_each_member's_sign": {"agree": 3, "disagree": 0}, "on_each_pair's_order": {"agree": 3, "disagree": 0}, "mean_difference": 0.0433, "mean_absolute_difference_as_percent_of_the_mean_size": 3.0, "mean_absolute_difference_in_changes_between_members_as_percent_of_their_mean_size": 15.4}, "RPBE against rev-vdW-DF2": {"on_each_member's_sign": {"agree": 3, "disagree": 0}, "on_each_pair's_order": {"agree": 2, "disagree": 0, "too_close_to_tell": 1}, "mean_difference": 0.13, "mean_absolute_difference_as_percent_of_the_mean_size": 9.0, "mean_absolute_difference_in_changes_between_members_as_percent_of_their_mean_size": 38.5}}}]}